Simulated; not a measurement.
{"property": "adsorption energy", "adsorbate": "TiCp(NMe2)3", "adsorbate_name": "(cyclopentadienyl)tris(dimethylamido)titanium", "adsorbate_formula": "C11H23N3Ti", "surface": "bare Cu(111)", "series": ["Adsorption of compounds of Ti on bare Cu(111), changing the ligands", "Adsorption of the compounds MCp(NMe2)3 on bare Cu(111), changing the central atom M", "Adsorption of TiCp(NMe2)3 on the metals, nitrides and oxides that meet in selective deposition, changing the surface"], "definition": "The energy of the slab with one adsorbate, less those of the relaxed clean slab and the free adsorbate, so that a negative one means binding. It has no zero-point, thermal or spin–orbit term.", "method": "Plane-wave PAW DFT, with a dipole correction and Gaussian smearing of 0.2 eV, extrapolated to none. r²SCAN+rVV10 relaxed the slabs at a cutoff of 570 eV with a shifted 2×2 mesh, and their energies are single points with a shifted 3×3 mesh. rev-vdW-DF2 and vdW-DF2 each relaxed the lowest structure and its references again, with no search of its own (so a looser form may be lower in it) and with the slab scaled to its own lattice, at 510 eV (570 for vdW-DF2). The free adsorbate is in a box, at Γ with 0.01 eV of smearing, relaxed from a conformer that the learned potential OrbMol chose. The DFT code's cutoffs are the middle of a smooth edge, and its single points have its search for lower electronic states. The slab's runs have no spin, and that with the adsorbate was tested for a magnetic state.", "slab": "The slab was cut from the bulk crystal, with 4 atomic layers. The lowest 2 are held at the bulk's places. Its pattern was then repeated in a wider cell. Its cell has 108 Cu, and one adsorbate on one side, which is 0.67 per nm².", "search": "The learned potential PET-MAD with D3 and another learned potential proposed poses from 240 starts and 48 further moves. DFT took a few steps in 14 trials, and went on to relax 4. The search was for the whole molecule, and didn't look for its reactions, whose products may lie much lower. A further search with PET-MAD, from 80 more starts, let the molecule's ligands slip on its metal, and DFT's trials include its best whole poses. Starts were put in contact, so a barrier may lie between the gas and a structure here.", "known_errors": "Against 16 measured energies of NH₃ and small organic molecules on Cu, Ag, Au and Pt, r²SCAN+rVV10 failed our check. It missed them by 0.22 eV on average (31% of their mean), always binding too strongly, and changes between like cases by 0.22 eV (42%). The other methods' errors in the energies were 11% in rev-vdW-DF2, 34% in vdW-DF2 and 55% in RPBE (4 cases). None of those adsorbates had Ti. Against the RPA on its own structures, on Cu, Ru, Mo and TiN, r²SCAN+rVV10 bound molecules more strongly by 0.42 eV on average (44%, in 38 cases), and atoms and radicals by 0.45 eV (12%, in 17). rev-vdW-DF2 did so by 21% and 13%. In 70 random cases, two searches that were at least as thorough as this one differed by over 0.05 eV in five (by up to 1.2 eV, or about 50%), and in a sixth only one of them found a minimum with the molecule whole. So a lower structure is missed in a few per cent or more. In 25 cases, 1.3 to 2 times the area moved the energy by 0.02 eV on average (1%), and 0.19 at most. On ten metallic faces two more held layers moved CO's and O's energies by 0.06 eV on average (2%), and by 0.13 at most.", "adsorption_energy_eV": {"r²SCAN+rVV10": -1.2, "rev-vdW-DF2": -0.9, "vdW-DF2": -0.71}, "agreement": "The 3 functionals agree on the sign. They span 0.49 eV, or 41% of r²SCAN+rVV10's value.", "log10_of_the_desorption_rate_per_s": {"about": "Only an estimate, which takes the binding energy for the barrier. Its prefactor of 1e16 per second is assumed, and could be off by two or three powers of ten. Each 0.1 eV of error in the energy is about another, and r²SCAN+rVV10 mostly binds too strongly, so the true rate is probably higher, and may lie outside the range. A reaction may come first.", "150 °C": {"r²SCAN+rVV10": 2, "range_over_the_functionals": [2, 8]}, "300 °C": {"r²SCAN+rVV10": 5, "range_over_the_functionals": [5, 10]}}, "in_r²SCAN+rVV10": {"geometry": {"about": "A bond here is a distance within 0.4 Å of the sum of two covalent radii, or 0.3 Å with H, and a partial one within about 0.7 Å.", "binding": "Its H is near enough to the surface's Cu for a long or partial bond.", "bonds_to_the_surface": {"adsorbate H (which had bonds to 1 C) to surface Cu": {"ang": [2.18], "bond_index_ICOBI": [0.03]}}, "height_of_its_lowest_C_over_the_outermost_Cu_ang": 3.12, "its_most_changed_bonds_free_and_adsorbed_ang": {"Ti–C": [[2.426, 2.374], [2.404, 2.356], [2.406, 2.377], [2.442, 2.423]], "Ti–N": [[1.926, 1.967], [1.938, 1.964], [1.927, 1.935]], "C–H": [[1.1, 1.115], [1.101, 1.115], [1.102, 1.115], [1.101, 1.112]]}, "largest_move_in_the_slab_but_for_H_ang": {"Cu": 0.03}, "shortest_distance_to_its_periodic_images_ang": 6.44}, "parts_of_the_energy_eV": {"straining_the_slab": 0.01, "straining_the_adsorbate": 0.14, "between_its_periodic_images_without_the_slab": -0.01, "joining_the_two_in_those_shapes": -1.34}, "rVV10's_term_within_the_whole_eV": -0.83, "bader_charges_e": {"net_on_the_adsorbate's_atoms": 0.02, "at_its_closest_bonds_before_and_after": {"adsorbate H (which had bonds to 1 C)": [-0.02, -0.03], "surface Cu": [-0.03, -0.01]}}, "dipole_of_the_free_adsorbate_debye": 0.49, "work_function_clean_and_covered_eV": [4.94, 4.06], "d_band_centre_of_the_clean_site_from_the_fermi_level_eV": {"Cu": -2.6}, "other_relaxed_structures": [{"binding": "1 of its N is bonded to 1 Cu of the surface.", "closest_bonds": ["adsorbate N (which had bonds to 2 C and 1 Ti) to surface Cu, 2.27 Å"], "energy_from_the_same_zero_eV": -1.17}], "structure": {"about": "In Å, from the slab's nearest atom, with z along the outward normal.", "cell_ang": [[13.081, 0.0, 0.0], [-6.541, 11.329, 0.0], [0.0, 0.0, 30.0]], "adsorbate": ["Ti 0.85 3.41 4.08", "C -0.06 4.93 5.63", "C -1.14 4.47 4.84", "C -0.94 4.95 3.52", "C 0.26 5.68 3.50", "C 0.81 5.67 4.80", "H 0.08 4.72 6.68", "H -1.95 3.85 5.18", "H -1.58 4.77 2.66", "H 0.68 6.16 2.62", "H 1.74 6.13 5.11", "C 3.58 2.59 3.36", "N 2.66 3.71 3.40", "C 3.41 4.91 3.12", "H 3.92 2.39 2.32", "H 3.12 1.68 3.74", "H 4.48 2.79 3.95", "H 2.78 5.79 3.00", "H 3.99 4.80 2.17", "H 4.16 5.11 3.90", "C 2.47 2.83 6.49", "N 1.38 2.40 5.64", "C 0.43 1.61 6.40", "H 3.18 3.44 5.94", "H 3.00 1.96 6.91", "H 2.11 3.42 7.35", "H 0.91 0.72 6.82", "H -0.40 1.29 5.77", "H 0.01 2.18 7.25", "C -1.65 1.78 3.15", "N -0.23 1.97 3.27", "C 0.43 0.70 3.12", "H -2.20 2.71 3.16", "H -2.04 1.12 3.94", "H -1.89 1.26 2.19", "H 0.13 0.21 2.17", "H 1.52 0.78 3.10", "H 0.15 -0.01 3.92"], "nearest_atoms_of_the_slab": ["Cu 0.00 0.00 0.00", "Cu -2.19 1.27 0.01", "Cu 4.36 5.05 0.01", "Cu 4.36 2.52 0.01", "Cu -2.19 3.79 -0.01", "Cu -0.01 5.05 0.00", "Cu 2.16 3.79 0.01", "Cu 2.17 6.31 -0.01", "Cu 0.00 7.57 0.00", "Cu 2.18 1.27 -0.02", "Cu -2.19 6.31 0.00", "Cu 0.00 2.54 0.03", "Cu 2.18 -1.26 0.00", "Cu -2.19 -1.25 0.00", "Cu 4.36 0.00 0.00", "Cu 0.00 -2.51 0.00", "Cu 6.54 3.79 0.00", "Cu 4.36 7.57 0.00", "Cu -4.37 0.01 0.00", "Cu -4.37 2.53 0.00", "Cu 6.54 6.30 0.00", "Cu 6.54 1.27 0.01", "Cu -4.36 5.05 0.01"]}}, "as_the_other_functionals_relaxed_it": {"rev-vdW-DF2": {"lattice_longer_by_percent": 1.3, "distance_from_its_H_to_Cu_ang": 2.23}, "vdW-DF2": {"lattice_longer_by_percent": 5.4, "binding": "No atom of it is within bonding distance of the surface, and it has no ordinary hydrogen bond.", "distance_from_its_H_to_Cu_ang": 2.44}}, "orbital_levels_from_the_vacuum_eV": {"about": "An empty level within 1.2 eV of the vacuum is left out.", "r²SCAN+rVV10": {"free_adsorbate": {"highest_filled": -4.65, "lowest_empty": -1.57}}}, "runs_below": "They are those on the slab with its adsorbate, and any that ran out of memory. The references' had like inputs, and are left out with their warnings. The first steps were stopped after six on purpose, which the DFT code can call a failure.", "run_times": ["run in the DFT code that needed more memory, 12 runs: 73 to 1,004 s each on 8 vCPUs (AMD EPYC, Intel Xeon).", "relaxations with a learned potential, and not DFT (146 atoms): 47 s on one shared H100.", "search for poses with the learned potential PET-MAD-S 1.6.0 and D3, 2 runs (146 atoms): 1,712 to 2,078 s each on 16 vCPUs (Intel Xeon).", "r²SCAN+rVV10 first steps from several poses in the DFT code, 4 runs (146 atoms): 1,093 to 2,262 s each on 16 vCPUs (AMD EPYC, Intel Xeon).", "r²SCAN+rVV10 relaxation, 6 runs (146 atoms): 565 to 1,987 s each on 16 vCPUs (AMD EPYC, Intel Xeon).", "r²SCAN+rVV10 single point (146 atoms): 2,011 s on 32 vCPUs (AMD EPYC).", "r²SCAN+rVV10 single point, 2 runs (146 atoms): 531 to 1,068 s each on 16 vCPUs (AMD EPYC).", "rev-vdW-DF2 relaxation (146 atoms): 1,442 s on 8 vCPUs (AMD EPYC).", "rev-vdW-DF2 single point (146 atoms): 73 s on 32 vCPUs (AMD EPYC).", "vdW-DF2 relaxation (146 atoms): 1,594 s on 16 vCPUs (AMD EPYC).", "vdW-DF2 single point (146 atoms): 173 s on 32 vCPUs (AMD EPYC)."]}